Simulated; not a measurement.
{"formula": "Li2MnSnS4", "space_group": "Pc", "property": "electric field gradients and quadrupole couplings", "method": {"name": "r²SCAN", "program": "dft", "known_error": "In our tests on 74 crystals, none a known magnet or with a U, 83 quadrupole couplings lay typically 10% from the measured ones, but small ones can be far off, and in four salts with nearly degenerate d orbitals Fe's Mössbauer splittings were mostly 1.6 to 3 times too large."}, "notes": ["The gradients are for atoms at rest. Vzz is the tensor's principal value of largest size. A coupling is the size of eQVzz/h, for the isotope's tabulated quadrupole moment Q (Stone, IAEA, INDC(NDS)-0833, 2021). A site's number counts its element's sites in the structure's order.", "Spin–orbit coupling is left out, which can move the gradients at and beside Sn. In our tests it moved some heavy elements' by next to nothing, and Bi's in Bi₂Se₃ by over half.", "The gradients are those of the magnetic state, whose order, uneven filling of the orbitals or slight distortion can give a site a gradient or an asymmetry that the structure's symmetry forbids. Where it makes a site's atoms differ, the largest is given. An NQR line leaves out the hyperfine field of that order, which would split it.", "The remaining notes are on the crystal's structure and ground state.", "r²SCAN can choose the wrong magnetic order, or give one to a crystal that really has none."], "caution": "The crystal's structure or ground state is in some doubt; see the notes after the results.", "structure": {"cell": {"a": 6.451, "b": 6.847, "c": 10.274, "beta": 128.74}, "sites": [["Li", "2a", 0, 0.1607, 0], ["Li", "2a", 0.2514, 0.332, 0.7531], ["Mn", "2a", 0.7458, 0.3294, 0.2491], ["Sn", "2a", 0.4971, 0.1702, 0.5012], ["S", "2a", 0.1221, 0.1771, 0.4997], ["S", "2a", 0.3752, 0.3303, 0.2537], ["S", "2a", 0.6216, 0.1611, 1.0027], ["S", "2a", 0.8648, 0.3363, 0.7467]], "relaxed_in": "r²SCAN", "starting_structure": "a calculated one from the Materials Project"}, "values": {"sites": {"Li1": {"Vzz_1e21_V_per_m2": 0.03, "asymmetry": 0.49, "isotope": "7Li", "quadrupole_coupling_size_MHz": 0.029, "highest_NQR_line_MHz": 0.015}, "Li2": {"Vzz_1e21_V_per_m2": -0.013, "asymmetry": 0.49, "isotope": "7Li", "quadrupole_coupling_size_MHz": 0.013, "highest_NQR_line_MHz": 0.007}, "Mn": {"Vzz_1e21_V_per_m2": -0.79, "asymmetry": 0.27, "Vzz_axis": "at 89° to its shortest bond (to S)", "isotope": "55Mn", "quadrupole_coupling_size_MHz": 6.34, "highest_NQR_line_MHz": 1.88}, "Sn": {"Vzz_1e21_V_per_m2": 0.84, "asymmetry": 0.59}, "S1": {"Vzz_1e21_V_per_m2": 13.6, "asymmetry": 0.3, "isotope": "33S", "quadrupole_coupling_size_MHz": 22.8, "highest_NQR_line_MHz": 11.6}, "S2": {"Vzz_1e21_V_per_m2": 13.5, "asymmetry": 0.32, "isotope": "33S", "quadrupole_coupling_size_MHz": 22.7, "highest_NQR_line_MHz": 11.5}, "S3": {"Vzz_1e21_V_per_m2": 13.7, "asymmetry": 0.29, "isotope": "33S", "quadrupole_coupling_size_MHz": 22.9, "highest_NQR_line_MHz": 11.6}, "S4": {"Vzz_1e21_V_per_m2": 13.6, "asymmetry": 0.33, "isotope": "33S", "quadrupole_coupling_size_MHz": 22.7, "highest_NQR_line_MHz": 11.6}}}, "ground_state": {"method": "r²SCAN", "program": "dft", "energy_above_hull_meV_per_atom": 0, "magnetic_order": "antiferromagnetic"}, "notes_on_the_results": {"notes": ["By Löwdin's projections, Mn's d orbitals hold 5.33 electrons, and dxy + dx²−y² − (dxz + dyz)/2 − dz² is −0.02, with z along the axis of Vzz. These counts move charge from anions to cations, so they compare only between sites with like neighbours, and to about 0.03 electron. A positive imbalance makes Vzz more positive, but uneven p orbitals, which aren't counted, often outweigh it.", "The remaining notes are on the crystal's structure and ground state.", "Without a U, the gap in r²SCAN of a compound with moments on an open d shell can be several times too narrow."]}, "run_times": {"this_property": ["r²SCAN single point with electric field gradients (32 atoms, 60 k-points, spin-polarised): 53 s on 16 vCPUs (AMD EPYC).", "r²SCAN single point (32 atoms, 60 k-points, spin-polarised): 61 s on 16 vCPUs (AMD EPYC).", "Together these used 30 vCPU-minutes."]}}